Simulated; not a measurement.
{"formula": "Ti2Ge3Si", "space_group": "Pmma", "property": "core-level shift in X-ray photoemission", "of": {"line": "Ge 3d", "reference": "germanium, in space group 227"}, "method": {"name": "r²SCAN without spin–orbit coupling, with a core electron lifted to the Fermi level on one atom in a supercell of 96 atoms, and the valence electrons relaxed (ΔSCF). Our own script subtracts the reference crystal's result", "program": "VASP 6.6.1, with our DFT code and pydefect 0.10.1 for a charged supercell's images", "known_error": "In our tests on 43 lines of metals it missed the measured shifts by 0.3 eV on average, and Pd's and Pt's in intermetallics were about 0.6 too high."}, "notes": ["The reference is counted from its valence band's top, so the shift is higher than it would be from its Fermi level, by up to its gap. The reference's hole is corrected for its periodic images, and that is subtracted with it.", "The sites of Ge are numbered as the structure lists them, and a value without a site is the mean over its atoms.", "A positive shift is a higher binding energy than the reference's. The initial-state part is from the level's depth in the ground state, and the screening part is positive where the hole is screened less well than in the reference. Satellites, vibrations and surfaces are left out.", "The level's depth is from the crystal's own cell, and the screening part from two runs of the supercell with the same settings, with the hole and without. There the hole's atom is a species of its own, and the others may have softer PAW files.", "The reference was calculated at its measured structure."], "structure": {"cell": {"a": 3.639, "b": 3.61, "c": 14.252}, "sites": [["Ti", "2e", 0.25, 0, 0.1079], ["Ti", "2f", 0.25, 0.5, 0.6076], ["Ge", "2e", 0.25, 0, 0.4379], ["Ge", "2e", 0.25, 0, 0.7497], ["Ge", "2f", 0.25, 0.5, 0.9379], ["Si", "2f", 0.25, 0.5, 0.2499]], "relaxed_in": "r²SCAN", "starting_structure": "an ordered model of a disordered alloy, made by putting other elements into a structure from the Materials Project or the Crystallography Open Database and relaxing it with the learned potential PET-OMat"}, "values": {"binding_energy_from_the_fermi_level_eV": 29.18, "binding_energy_shift_eV": -0.18, "initial_state_part_eV": 0.08, "screening_part_eV": -0.27, "binding_energy_from_the_fermi_level_by_site_eV": {"Ge1": 29.21, "Ge2": 29.12, "Ge3": 29.2}, "binding_energy_shift_by_site_eV": {"Ge1": -0.15, "Ge2": -0.24, "Ge3": -0.16}, "initial_state_part_by_site_eV": {"Ge1": 0.1, "Ge2": 0.06, "Ge3": 0.09}, "screening_part_by_site_eV": {"Ge1": -0.25, "Ge2": -0.3, "Ge3": -0.25}, "counted_from": "the Fermi level", "reference_counted_from": "the valence band's top"}, "ground_state": {"method": "r²SCAN", "program": "our DFT code", "energy_above_hull_meV_per_atom": 54, "magnetic_order": "none"}, "run_times": {"this_property": ["Our DFT code, r²SCAN DFPT permittivity and Born charges with their ground state (2 atoms, 9×9×9 k-mesh, further k-points of its own for the field's response): 6 s on 4 vCPUs (AMD EPYC).", "pydefect, image-charge correction: 3 s on 4 vCPUs (AMD EPYC).", "Its runs, timed or not, include those on its reference."]}}